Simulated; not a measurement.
{"formula": "W2O3(PO4)2", "space_group": "P2_1/m", "property": "band gap", "method": {"name": "HSE06, without phonons or spin–orbit coupling, but for the values that name the coupling", "program": "dft", "known_error": "In our tests on 25 oxides of early transition metals to which it gave 2 to 4 eV, HSE06 missed the measured gap, mostly an edge of absorption, by 0.4 eV on average, and was usually too wide."}, "notes": ["The change that spin–orbit coupling makes to the gap is from HSE06 made self-consistent with it.", "Coordinates of k are in the reciprocal axes of the conventional cell."], "caution": "The crystal's structure or ground state is in some doubt; see the notes after the results.", "values": {"band_gap_eV": 3.83, "gap_type": "indirect, but nearly direct", "valence_top_at": "zone-boundary point k = (0, 0, 0.5)", "conduction_bottom_at": "zone-boundary point k = (0.5, 0, 0)", "least_direct_gap_eV": 3.86, "least_direct_gap_at": "zone-boundary point k = (0, 0, 0.5)", "band_gap_with_spin_orbit_eV": 3.82, "least_direct_gap_with_spin_orbit_eV": 3.85}, "structure": {"cell": {"a": 7.845, "b": 12.541, "c": 7.853, "beta": 92.47}, "sites": [["W", "2e", 0.3601, 0.25, 0.6989], ["W", "2e", 0.6353, 0.25, 0.3086], ["W", "4f", 0.1535, 0.0032, 0.1905], ["P", "2e", 0.0729, 0.25, 0.3464], ["P", "2e", 0.7503, 0.25, 0.8952], ["P", "4f", 0.2513, 0.0044, 0.6154], ["O", "2a", 0, 0, 0], ["O", "2e", 0.2069, 0.25, 0.8434], ["O", "2e", 0.2082, 0.25, 0.4938], ["O", "2e", 0.4496, 0.25, 0.1901], ["O", "2e", 0.5551, 0.25, 0.852], ["O", "2e", 0.5603, 0.25, 0.5176], ["O", "2e", 0.7782, 0.25, 0.0857], ["O", "2e", 0.8964, 0.25, 0.4127], ["O", "4f", 0.0742, 0.0267, 0.6691], ["O", "4f", 0.1044, 0.1514, 0.2346], ["O", "4f", 0.1692, 0.6523, 0.1869], ["O", "4f", 0.2617, 0.5043, 0.42], ["O", "4f", 0.3312, 0.5952, 0.6976], ["O", "4f", 0.3332, 0.0252, 0.0855], ["O", "4f", 0.3729, 0.0977, 0.6686]], "relaxed_in": "r²SCAN", "starting_structure": "a calculated one from the Materials Project"}, "ground_state": {"method": "r²SCAN", "program": "dft", "energy_above_hull_meV_per_atom": 5, "band_gap_eV": 2.77, "band_gap_with_spin_orbit_eV": 2.75, "magnetic_order": "none"}, "notes_on_the_results": {"notes": ["The remaining notes are on the crystal's structure and ground state.", "The crystal's relaxation began in space group P2_1 with 60 atoms in the primitive cell, and ended within 0.03 Å of the higher symmetry of space group P2_1/m.", "The crystal lies 5 meV per atom above another structure of this formula, one from the Materials Project in space group Pnma."]}, "run_times": {"this_property": ["HSE06 single point with band energies (60 atoms, 12 k-points, bands at 7 k-points): 74 s on 32 vCPUs (AMD EPYC).", "HSE06 single point with band energies (60 atoms, 6 k-points, bands at 2 k-points): 44 s on 16 vCPUs (AMD EPYC).", "HSE06+SOC single point with band energies (60 atoms, 6 k-points, bands at 2 k-points): 3.8 min on 32 vCPUs (AMD EPYC).", "Together these used 2.9 vCPU-hours."]}}